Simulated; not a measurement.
{"formula": "SrMgNi(PO4)2", "space_group": "P-1", "property": "Bader charges", "method": {"name": "r²SCAN+U (U = 2.4 eV on Ni), with Bader's analysis of the density", "program": "our DFT code", "known_error": "In our tests on over 100 crystals, our DFT code's and VASP's mean charges of an element differed by 0.01 e in the median, and by about 0.3 e at most, in perchlorates, where our DFT code's match a calculation with all the electrons."}, "notes": ["Sites are numbered by element in the order of the structure's list, and are given only where an element's atoms differ by 0.05 e or more.", "A Bader charge is not an oxidation state: in a salt it's usually smaller, and in an alloy it also counts how the atoms share the space.", "Our own script averages the atoms' charges, and gives any maximum of the density on a bond between two like atoms of a non-metal or metalloid to those atoms.", "The remaining notes are on the crystal's structure and ground state.", "In our tests on oxides of divalent Mn or Ni, the gap in r²SCAN with a U was mostly too narrow, by up to 1.8 eV.", "r²SCAN+U can choose the wrong magnetic order, or give one to a crystal that really has none."], "values": {"mean_charges_e": {"Sr": 1.71, "Mg": 1.78, "Ni": 1.39, "P": 3.87, "O": -1.58}, "charges_of_unlike_sites_e": {"O1": -1.56, "O2": -1.52, "O3": -1.62, "O4": -1.54, "O5": -1.58, "O6": -1.61, "O7": -1.58, "O8": -1.59}, "mean_basin_volumes_Å3": {"Sr": 16.9, "Mg": 5.0, "Ni": 8.8, "P": 2.8, "O": 14.5}}, "structure": {"cell": {"a": 5.466, "b": 6.763, "c": 9.187, "alpha": 110.67, "beta": 101.03, "gamma": 98.06}, "sites": [["Sr", "2i", 0.2424, 0.1989, 0.4434], ["Mg", "2i", 0.4924, 0.401, 0.1565], ["Ni", "2i", 0.1414, 0.8549, 0.0596], ["P", "2i", 0.1073, 0.5723, 0.2588], ["P", "2i", 0.3449, 0.0277, 0.804], ["O", "2i", 0.1171, 0.4067, 0.0935], ["O", "2i", 0.1195, 0.9539, 0.8676], ["O", "2i", 0.1488, 0.4801, 0.7019], ["O", "2i", 0.1554, 0.8019, 0.2618], ["O", "2i", 0.2477, 0.0026, 0.6315], ["O", "2i", 0.337, 0.547, 0.3737], ["O", "2i", 0.4553, 0.1158, 0.1887], ["O", "2i", 0.5041, 0.7384, 0.0778]], "relaxed_in": "r²SCAN+U (U = 2.4 eV on Ni)", "starting_structure": "a calculated one from the Materials Project"}, "ground_state": {"method": "r²SCAN+U", "program": "our DFT code", "energy_above_hull_meV_per_atom": 0, "magnetic_order": "antiferromagnetic"}, "run_times": {"this_property": ["Our DFT code, r²SCAN+U single point with Bader charges (52 atoms, 80 k-points, spin-polarised): 2.8 min on 16 vCPUs (AMD EPYC)."]}}